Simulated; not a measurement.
{"formula": "EuZnB5O10", "space_group": "P2_1/c", "property": "band gap", "method": {"name": "HSE06, without phonons or spin–orbit coupling", "program": "dft", "known_error": "We have no test on trivalent europium, whose empty 4f level may set the gap, and in our tests on three chalcogenides of divalent europium, whose gaps start from 4f levels, HSE06 was 1 to 1.5 eV narrower than the measured gap."}, "notes": ["The least direct gap is taken within one spin.", "HSE06 with spin–orbit coupling isn't set up here for magnets.", "Spin–orbit coupling, which is left out, splits a partly filled f shell, and may change this gap markedly.", "Coordinates of k are in the reciprocal axes of the conventional cell.", "The remaining notes are on the crystal's structure and ground state.", "r²SCAN puts Eu's filled 4f levels too high, which narrows the gap of a compound of divalent Eu or closes it, and its volume can be 5% too small. It also binds trivalent Eu too weakly, by about 0.6 eV for each Eu atom beyond its usual error, in our test against measurement.", "r²SCAN can choose the wrong magnetic order, or give one to a crystal that really has none."], "caution": "The crystal's structure or ground state is in some doubt; see the notes after the results.", "values": {"band_gap_eV": 3.14, "gap_type": "indirect, but nearly direct", "valence_top_at": "zone-boundary point k = (0.5, 0.5, 0)", "conduction_bottom_at": "zone-boundary point k = (0.5, 0, 0)", "least_direct_gap_eV": 3.16, "least_direct_gap_at": "zone-boundary point k = (0.5, 0, 0)", "band_gap_with_spin_orbit_eV": null}, "structure": {"cell": {"a": 8.659, "b": 7.607, "c": 12.462, "beta": 131.17}, "sites": [["Eu", "4e", 0.0489, 0.1835, 0.2384], ["Zn", "4e", 0.4832, 0.5883, 0.8749], ["B", "4e", 0.0905, 0.6738, 0.6063], ["B", "4e", 0.1519, 0.6002, 0.9976], ["B", "4e", 0.2751, 0.0304, 0.0542], ["B", "4e", 0.3452, 0.5766, 0.2604], ["B", "4e", 0.4805, 0.1875, 0.9139], ["O", "4e", 0.0248, 0.7273, 0.9824], ["O", "4e", 0.0887, 0.1043, 0.9174], ["O", "4e", 0.1157, 0.5506, 0.8794], ["O", "4e", 0.1988, 0.7092, 0.2314], ["O", "4e", 0.2365, 0.5302, 0.6483], ["O", "4e", 0.3124, 0.5348, 0.1293], ["O", "4e", 0.3175, 0.088, 0.8062], ["O", "4e", 0.3237, 0.6271, 0.5079], ["O", "4e", 0.4273, 0.1517, 0.4315], ["O", "4e", 0.4494, 0.1497, 0.1326]], "relaxed_in": "r²SCAN", "starting_structure": "a measured one from the Crystallography Open Database"}, "ground_state": {"method": "r²SCAN", "program": "dft", "energy_above_hull_meV_per_atom": 0, "band_gap_eV": 0.55, "magnetic_order": "ferromagnetic", "kind_of_order_is_decided_in_this_method": false}, "notes_on_the_results": {"notes": ["Both edges belong to the majority spin.", "The remaining notes are on the crystal's structure and ground state.", "Its Eu has a moment of about 6 μB, which marks it as trivalent, or nearly so. The real trivalent ion has no moment in its ground state, since its orbital moment, which is left out here, cancels its spin. r²SCAN also puts its one empty majority-spin 4f level at or just above the Fermi level, which closes any real gap or makes it far too narrow.", "The magnetic order is undecided, since the lowest states are too close to rank with confidence."]}, "run_times": {"this_property": ["HSE06 single point with band energies (68 atoms, 12 k-points, bands at 7 k-points, spin-polarised): 2.7 min on 32 vCPUs (AMD EPYC)."]}}